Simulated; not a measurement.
{"title": "an adsorbed Ir atom taking Br from the terrace, and leaving as IrBr, on Ir(111) with 1 Br on the cell's terrace", "sort": "a metal adatom's uptake of a ligand, and its desorption", "process": "chemical etching, by neutral molecules or atoms in a vacuum, with no ions, light or solvent", "equation": "*Ir + *Br → IrBr(g)", "notation": "A star marks an atom or group that is bound to the metal, and (g) one molecule in the gas. The adatom is written with every ligand that touches it, whether or not that also touches the terrace.", "surface": "Ir(111), with one Ir adatom as *Ir, and 1 further Br on the terrace in each cell (1.0 per nm²). A learned potential relaxed 240 arrangements, and DFT 3 of the lowest that have just those ligands on the adatom, a further Br near it and a whole terrace. The lowest that kept those ligands and the terrace in DFT is used, and another form may be lower.", "series": [{"series": "A metal's adatom takes a ligand from the terrace and desorbs (the element that it takes: Br; the atoms of that element that it already has: 0; its other ligands, which are O atoms: 0; the atoms of that element on the cell's terrace: 1)", "what_changes": "the metal and its face", "here": "Ir on Ir(111)"}, {"series": "A metal's adatom takes a ligand from the terrace and desorbs (the metal and its face: Ir on Ir(111); the atoms of that element that it already has: 0; its other ligands, which are O atoms: 0; the atoms of that element on the cell's terrace: 1)", "what_changes": "the element that it takes", "here": "Br"}, {"series": "A metal's adatom takes a ligand from the terrace and desorbs (the metal and its face: Ir on Ir(111); the element that it takes: Br; its other ligands, which are O atoms: 0; the atoms of that element on the cell's terrace: 1)", "what_changes": "the atoms of that element that it already has", "here": 0}], "method": {"slab": "The slab was cut from the bulk crystal, with 4 atomic layers. The lowest 2 are held at the bulk's places. For this record DFT relaxed all but the 32 held atoms of the slab's 66 (Ir₆₅Br), in a periodic cell of 10.84 by 10.84 Å at 120° (1.02 nm²) that is 22.5 Å high.", "dft": "Plane-wave PAW DFT, with a cutoff of 570 eV (around which the plane waves fade out), a 3×3 mesh of k-points shifted from Γ by 0.5 and 0.5 of a step, Gaussian smearing of 0.2 eV and a dipole correction. Each gas is one molecule in a box, at the same cutoff. Structures were converged on r²SCAN+rVV10's own forces, to 0.03 eV/Å unless a doubt says otherwise, by our optimiser, in which a learned potential only chooses the next point. Each energy is then a single point with a search for lower electronic states, magnetic ones included. The values in rev-vdW-DF2 and RPBE are such single points on r²SCAN+rVV10's structures, and not those methods' own minima or saddles. RPBE has no dispersion term, so can put a state that dispersion binds, as it does a large adsorbed molecule, far too high.", "search": "Paths were searched with the potential PET-MAD (PET-MAD-S 1.6, learned from r²SCAN without spin), with D3(BJ) added. From 2 choices of reacting atoms it relaxed 95 poses with the bonds half made, tried to climb from 2 of them to saddles, and drove the bonds from 10 other starts, and found 11 paths, repeats included. The choices were of these sorts: with Br pulled along the terrace; with Br pulled off the terrace. 4 of the lowest paths were then tried in DFT. The record gives the lowest, preferring those without side reactions. Each saddle has a negative curvature in DFT, and was followed down on both sides. A lower path, or another reaction altogether, may exist. Beside those counts, a second search from 22 new starts, with another learned potential, offered DFT one further path. Lastly, a learned potential tried 141 hops, turns and uptakes, in search of a lower route, with any minima that the terrace's symmetry or an exchange of like atoms relates taken as one. That gave none.", "zero_point_terms": "They are harmonic, from the vibrations of 8 atoms at and around the reacting bonds, with all the others held.", "warnings": "The optimiser's points go through the program's interface for dynamics, which can warn of a trajectory's energy whenever the search jumps to an unrelated structure. A real change of electronic state at a given structure shows against its single point, and is then listed as a doubt."}, "known_errors": ["This sort of step hasn't been checked against measurements. In a related check of 14 measured bonds of H, O, Cl and I atoms to metals, r²SCAN+rVV10 overbound by a mean 12% (28% in the four with a halogen), where RPBE erred by 5%.", "In 25 such steps whose site and path were searched again, from other seeds and harder, the barrier moved by a mean 0.09 eV (16%). It fell by 0.1 to 0.2 eV in four, and rose by 0.1 to 0.5 eV in six. ", "Energies are electronic ones, extrapolated to no smearing, with no zero-point, thermal or entropy terms and no spin–orbit coupling. They hold for this slab and coverage, and the slab's size wasn't varied for this case.", "The adatom stands for one that a step edge, an ion or earlier etching has supplied, and the cost of making it isn't included. Real metals often etch through a thicker reacted layer, or as dimers and trimers, which weren't calculated.", "In tests on other adsorbates, a slab of six planes bound them more strongly than this one, by a mean 0.11 eV in r²SCAN+rVV10 (5% for CO)."], "doubts": ["The leaving molecule has an open shell, for which semilocal DFT without spin–orbit coupling is less sure. That bears only on the energies to the gas."], "reacting_bonds": {"mechanism_searched": "The adatom binds one more Br, which may also stay bound to the terrace. The path ends at the adsorbed IrBr, if that has a minimum, and the desorption is then given only as an energy.", "bonds_to_form": ["Ir65–Br66"], "bonds_free_to_break_or_stay": ["Ir60–Br66", "Ir61–Br66"]}, "outcome": "One saddle was found on the path. The step's largest rise is from the path's end to the products apart. At the path's end the new ligand is on 1 terrace atom.", "values": [{"quantity": "barrier", "definition": "The energy of the saddle less that of the surface before the step.", "eV": {"r²SCAN+rVV10": 0.17, "rev-vdW-DF2": 0.1, "RPBE": 0.06}, "agreement": "The slab's 2 methods with dispersion span 0.07 eV, or 41% of r²SCAN+rVV10's value.", "zero_point_term_to_add_eV": {"r²SCAN+rVV10": -0.01}}, {"quantity": "reverse barrier", "definition": "The energy of the saddle less that of the path's end.", "eV": {"r²SCAN+rVV10": 0.49, "rev-vdW-DF2": 0.47, "RPBE": 0.52}, "agreement": "The slab's 2 methods with dispersion span 0.02 eV, or 4% of r²SCAN+rVV10's value.", "zero_point_term_to_add_eV": {"r²SCAN+rVV10": -0.01}}, {"quantity": "largest rise", "definition": "Each method's own largest rise from one state to a later one, between the reactants and the products, among the states that it calculated. In r²SCAN+rVV10 it's from the path's end to the products apart.", "eV": {"r²SCAN+rVV10": 5.45, "rev-vdW-DF2": 5.42, "RPBE": 4.09}, "agreement": "The slab's 2 methods with dispersion span 0.03 eV, or 1% of r²SCAN+rVV10's value.", "zero_point_term_to_add_eV": {"r²SCAN+rVV10": -0.02}}, {"quantity": "reaction energy", "definition": "The energy of the products apart less that of the surface before the step. It's negative where the step releases energy. The surface after was relaxed from this path's end, and may not be in its lowest form.", "eV": {"r²SCAN+rVV10": 5.12, "rev-vdW-DF2": 5.05, "RPBE": 3.63}, "agreement": "The slab's 2 methods with dispersion agree on the sign, and span 0.07 eV, or 1% of r²SCAN+rVV10's value. RPBE, without dispersion, has the same sign as r²SCAN+rVV10.", "zero_point_term_to_add_eV": {"r²SCAN+rVV10": -0.02}}, {"quantity": "reaction energy before anything leaves", "definition": "The energy of the path's end less that of the surface before the step. The path's end may not be the adsorbed product's lowest form.", "eV": {"r²SCAN+rVV10": -0.33, "rev-vdW-DF2": -0.37, "RPBE": -0.46}, "agreement": "The slab's 2 methods with dispersion agree on the sign, and span 0.04 eV, or 12% of r²SCAN+rVV10's value. RPBE, without dispersion, has the same sign as r²SCAN+rVV10.", "zero_point_term_to_add_eV": {"r²SCAN+rVV10": 0.0}}, {"quantity": "desorption energy of what leaves", "definition": "The energy of the products apart less that of the path's end. It includes the surface's relaxation afterwards, and no barrier to it was searched for. The path's end may not be the adsorbed product's lowest form.", "eV": {"r²SCAN+rVV10": 5.45, "rev-vdW-DF2": 5.42, "RPBE": 4.09}, "agreement": "The slab's 2 methods with dispersion agree on the sign, and span 0.03 eV, or 1% of r²SCAN+rVV10's value. RPBE, without dispersion, has the same sign as r²SCAN+rVV10.", "zero_point_term_to_add_eV": {"r²SCAN+rVV10": -0.02}}, {"quantity": "reaction energy to the lowest adsorbed product found", "definition": "The energy of the lowest adsorbed product of a separate search, to which no path was calculated, less that of the surface before the step. In it the adatom is on 3 terrace atoms, and has Br at 2.33 Å (clear of the terrace).", "eV": {"r²SCAN+rVV10": -0.77, "rev-vdW-DF2": -0.82, "RPBE": -1.19}, "agreement": "The slab's 2 methods with dispersion agree on the sign, and span 0.05 eV, or 6% of r²SCAN+rVV10's value. RPBE, without dispersion, has the same sign as r²SCAN+rVV10."}, {"quantity": "desorption energy from the lowest adsorbed product found", "definition": "The energy of the products apart less that of this adsorbed product. No barrier to it was searched for.", "eV": {"r²SCAN+rVV10": 5.89, "rev-vdW-DF2": 5.87, "RPBE": 4.82}, "agreement": "The slab's 2 methods with dispersion agree on the sign, and span 0.02 eV, or 0% of r²SCAN+rVV10's value. RPBE, without dispersion, has the same sign as r²SCAN+rVV10."}], "rate_constants": {"about": "log₁₀ of rates in s⁻¹ over one saddle at one site, by harmonic transition-state theory. Each takes its method's energies, and r²SCAN+rVV10's quantum vibrations of the atoms that the zero-point terms cover, with those under 50 cm⁻¹ raised to that. The spread is that of the methods with dispersion. It isn't the whole error, since tunnelling, other paths, anharmonic motion and the other atoms' entropy are left out. None is given where a barrier is too low for the theory, or from a molecule that the method binds by under 3kT. They haven't been checked against measurements, and aren't rates of growth or etching.", "tables": [{"of": "From the surface before the step over the saddle. The products lie above this saddle, so the whole step can be far slower.", "rates": [{"celsius": 25, "log10_per_second": {"r²SCAN+rVV10": 9.8, "rev-vdW-DF2": 10.9, "RPBE": 11.6}, "spread_in_decades": 1.1}, {"celsius": 250, "log10_per_second": {"r²SCAN+rVV10": 11.0, "rev-vdW-DF2": 11.6, "RPBE": 12.0}, "spread_in_decades": 0.6}, {"celsius": 600, "log10_per_second": {"r²SCAN+rVV10": 11.6, "rev-vdW-DF2": 12.0, "RPBE": 12.3}, "spread_in_decades": 0.4}]}, {"of": "Backwards from the path's end over the saddle.", "rates": [{"celsius": 25, "log10_per_second": {"r²SCAN+rVV10": 4.3, "rev-vdW-DF2": 4.6, "RPBE": 3.8}, "spread_in_decades": 0.3}, {"celsius": 250, "log10_per_second": {"r²SCAN+rVV10": 7.8, "rev-vdW-DF2": 8.0, "RPBE": 7.5}, "spread_in_decades": 0.2}, {"celsius": 600, "log10_per_second": {"r²SCAN+rVV10": 9.7, "rev-vdW-DF2": 9.9, "RPBE": 9.6}, "spread_in_decades": 0.2}]}]}, "notes": ["In rev-vdW-DF2 the atoms' moments differ much from r²SCAN+rVV10's in the surface before the step and the saddle.", "In RPBE the atoms' moments differ much from r²SCAN+rVV10's in the surface before the step and the saddle."], "states": {"about": "All of these are r²SCAN+rVV10's, unless a key names another method. An atom's number is its place in the cell, and a bonded neighbour is any atom within about 1.3 times the sum of the covalent radii, which at a saddle can be a mere contact. Energies count from the surface before the step, with any arriving gas far away. An imaginary wavenumber is from DFT's curvature along a direction that the optimiser's model gave, so its size is a lower limit. Atoms' moments are Hirshfeld's. Where a molecule has no bound empty level, its LUMO is a state of its box. A d band's centre is taken from 10 eV below the Fermi level to 5 eV above. The dipole is the whole cell's, and is positive where its positive end is on top.", "in_order": [{"state": "the surface before the step", "is": "a minimum", "energy_eV": 0.0, "lengths_Å": {"Ir65–Br66": 4.18, "Ir60–Br66": 2.62, "Ir61–Br66": 2.61}, "bonded_neighbours_Å": {"Ir60": "Br66 2.62, 9 Ir at 2.64 to 2.80", "Ir61": "Br66 2.61, 9 Ir at 2.64 to 2.80", "Ir65": "Ir52 2.44, Ir53 2.45, Ir56 2.45", "Br66": "Ir61 2.61, Ir57 2.62, Ir60 2.62"}, "bader_charges_e": {"Ir60": 0.01, "Ir61": 0.01, "Ir65": -0.06, "Br66": -0.24}, "moments_muB": {"cell": 1.98, "Ir60": 0.01, "Ir61": 0.01, "Ir65": 0.99, "Br66": 0.0}, "work_function_eV": 4.91, "d_band_centres_from_the_fermi_level_eV": {"Ir60": -2.62, "Ir61": -2.59, "Ir65": -2.03}, "dipole_e_Å": 0.42}, {"state": "the path's start", "is": "a minimum", "energy_eV": 0.0, "lengths_Å": {"Ir65–Br66": 4.18, "Ir60–Br66": 2.62, "Ir61–Br66": 2.61}}, {"state": "the saddle", "is": "a saddle", "energy_eV": 0.17, "lengths_Å": {"Ir65–Br66": 3.22, "Ir60–Br66": 2.87, "Ir61–Br66": 3.4}, "angles_deg": {"Ir60–Br66–Ir65": 94, "Ir61–Br66–Ir65": 126}, "imaginary_wavenumber_per_cm": 67, "bonded_neighbours_Å": {"Ir60": "9 Ir at 2.66 to 2.77, Br66 2.87", "Ir61": "9 Ir at 2.65 to 2.77", "Ir65": "Ir56 2.43, Ir53 2.45, Ir52 2.47", "Br66": "Ir57 2.54, Ir60 2.87"}, "bader_charges_e": {"Ir60": 0.0, "Ir61": -0.05, "Ir65": -0.01, "Br66": -0.3}, "moments_muB": {"cell": 1.49, "Ir60": 0.01, "Ir61": 0.01, "Ir65": 0.81, "Br66": 0.0}, "work_function_eV": 5.13, "dipole_e_Å": 0.29}, {"state": "the path's end", "is": "a minimum", "energy_eV": -0.33, "lengths_Å": {"Ir65–Br66": 2.49, "Ir60–Br66": 3.86, "Ir61–Br66": 4.15}, "bonded_neighbours_Å": {"Ir60": "9 Ir at 2.65 to 2.74", "Ir61": "9 Ir at 2.67 to 2.72", "Ir65": "Ir53 2.42, Ir56 2.42, Ir52 2.58, Br66 2.49", "Br66": "Ir65 2.49, Ir57 2.65"}, "bader_charges_e": {"Ir60": -0.06, "Ir61": -0.06, "Ir65": 0.09, "Br66": -0.28}, "work_function_eV": 5.3, "dipole_e_Å": 0.19}, {"state": "the surface after the step", "is": "a minimum", "bonded_neighbours_Å": {"Ir60": "9 Ir at 2.68 to 2.71", "Ir61": "9 Ir at 2.68 to 2.71"}, "bader_charges_e": {"Ir60": -0.07, "Ir61": -0.07}, "work_function_eV": 5.63, "dipole_e_Å": 0.01}, {"state": "the leaving gas", "is": "a molecule of IrBr", "lengths_Å": {"Ir65–Br66": 2.27}, "bonded_neighbours_Å": {"Ir65": "Br66 2.27", "Br66": "Ir65 2.27"}, "bader_charges_e": {"Ir65": 0.22, "Br66": -0.22}, "moments_muB": {"molecule": 2.0, "Ir65": 1.83, "Br66": 0.17}, "homo_lumo_gap_eV": {"r²SCAN+rVV10": 1.49}}]}, "structures": {"about": "Positions in Å of the reacting groups and the atoms that hold them, with the vacuum along +z. The minima and saddles are r²SCAN+rVV10's. The slab is periodic in its plane, so two bonded atoms may be printed a cell apart.", "the path's start": "Ir52 1.26 3.85 12.64; Ir53 2.70 6.38 12.65; Ir56 4.12 3.85 12.62; Ir57 5.40 6.30 12.58; Ir60 6.79 3.86 12.59; Ir61 8.18 6.29 12.59; Ir65 2.70 4.70 14.43; Br66 6.80 5.49 14.65", "the saddle": "Ir52 1.26 3.87 12.67; Ir53 2.70 6.37 12.64; Ir56 4.11 3.83 12.57; Ir57 5.44 6.28 12.60; Ir60 6.77 3.90 12.60; Ir61 8.17 6.29 12.56; Ir65 2.80 4.69 14.43; Br66 5.91 5.35 14.92", "the path's end": "Ir52 1.29 3.87 12.68; Ir53 2.68 6.39 12.60; Ir56 4.15 3.82 12.60; Ir57 5.45 6.28 12.64; Ir60 6.80 3.90 12.56; Ir61 8.15 6.27 12.57; Ir65 2.94 4.83 14.43; Br66 4.97 6.01 15.24"}, "run_times": ["search for an adatom's site with the learned potential PET-MAD and D3(BJ), 2 runs (66 atoms): 232 to 438 s each on 16 vCPUs (AMD EPYC, Intel Xeon).", "r²SCAN+rVV10 relaxation, with the learned potential PET-MAD choosing the steps, 8 runs (64 to 66 atoms): 152 to 1,132 s each on 16 vCPUs (AMD EPYC, Intel Xeon).", "r²SCAN+rVV10 single point, with a search for lower electronic states, 11 runs (64 to 66 atoms): 599 to 1,610 s each on 16 vCPUs (AMD EPYC, AMD EPYC 9755, AMD EPYC 9R45, Intel Xeon, Intel Xeon 6975P-C).", "r²SCAN+rVV10 relaxations of a molecule in the DFT code, from several shapes and spins (2 atoms): 315 s on 8 vCPUs (AMD EPYC).", "search for the step's paths with the learned potential PET-MAD and D3(BJ) (66 atoms): 317 s on 16 vCPUs (AMD EPYC).", "starts for a second search with the learned potential PET-MAD and D3(BJ) (66 atoms): 302 s on 8 vCPUs (AMD EPYC).", "searches for saddles and their ends with a learned potential, and not DFT, 6 runs (66 atoms): 7 to 38 s each on one shared H100.", "single points on a second search's paths with the learned potential PET-MAD and D3(BJ) (66 atoms): 22 s on 4 vCPUs (AMD EPYC).", "r²SCAN+rVV10 search for saddles and their ends in the DFT code, with the learned potential PET-MAD choosing the steps (66 atoms): 8,896 s on 16 vCPUs (Intel Xeon).", "r²SCAN+rVV10 relaxation of a molecule in the DFT code, with the learned potential PET-MAD choosing the steps, 2 runs (2 atoms): 109 to 318 s each on 8 vCPUs (Intel Xeon).", "r²SCAN+rVV10 single point of a molecule in the DFT code, with a search for lower electronic states, 2 runs (2 atoms): 103 to 312 s each on 8 vCPUs (Intel Xeon).", "rev-vdW-DF2 single point of a molecule in the DFT code, with a search for lower electronic states (2 atoms): 207 s on 8 vCPUs (Intel Xeon).", "RPBE single point of a molecule in the DFT code, with a search for lower electronic states (2 atoms): 99 s on 8 vCPUs (Intel Xeon).", "rev-vdW-DF2 single point, with a search for lower electronic states, 2 runs (66 atoms): 498 to 596 s each on 16 vCPUs (Intel Xeon).", "RPBE single point, with a search for lower electronic states, 2 runs (66 atoms): 797 to 1,003 s each on 16 vCPUs (Intel Xeon).", "rev-vdW-DF2 single points on 3 structures in the DFT code, with a search for lower electronic states (66 atoms): 1,605 s on 16 vCPUs (Intel Xeon).", "RPBE single points on 3 structures in the DFT code, with a search for lower electronic states (66 atoms): 1,945 s on 16 vCPUs (Intel Xeon).", "r²SCAN+rVV10 force constants by finite differences in the DFT code, 4 runs (64 to 66 atoms): 1,351 to 4,271 s each on 16 vCPUs (AMD EPYC, Intel Xeon).", "r²SCAN+rVV10 force constants by finite differences in the DFT code (2 atoms): 594 s on 8 vCPUs (Intel Xeon).", "relaxations with a learned potential, and not DFT (66 atoms): 1 s on one shared H100."]}